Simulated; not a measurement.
{"formula": "CaAg3Al3", "space_group": "P2_1/m", "property": "relaxed structure and formation energy", "method": {"name": "r²SCAN", "program": "dft", "known_error": "On alloys and other crystals with few anions or none in our tests, it missed measured formation enthalpies by 0.05 eV per atom and volumes by 1.5% on average. Its competing phases and elements may have used any of our builds. Put on one zero, their energies agreed within 0.13 meV per atom in nine of ten, but about one magnetic run in fifty ended in another state."}, "notes": ["A learned potential took the relaxation's first steps, and DFT finished it. No distortion of lower symmetry was looked for, except any that an order of spins or orbitals brings, so the crystal may be unstable against one.", "The hull is built from a list of measured and predicted phases of these elements, in the same method. Most of those were relaxed by a learned potential and then loosely by DFT, which in a few left the potential's cell as it was.", "In our tests the cohesive energies of 22 transition metals missed by 0.4 eV per atom on average, and a compound carries its elements' errors in proportion.", "The states at the Fermi level are averaged over about 0.1 eV.", "A label such as Ag1 counts that element's sites, in the structure's order.", "The formation energy is relative to fcc Ca, fcc Ag and fcc Al.", "Our list of phases has no other structure of this formula, so none was compared."], "structure": {"cell": {"a": 6.344, "b": 4.467, "c": 9.548, "beta": 102.49}, "sites": [["Ca", "2e", 0.1259, 0.25, 0.2743], ["Ag", "2e", 0.0829, 0.25, 0.5897], ["Ag", "2e", 0.6292, 0.25, 0.4544], ["Ag", "2e", 0.7908, 0.25, 0.9492], ["Al", "2e", 0.195, 0.25, 0.8933], ["Al", "2e", 0.4926, 0.25, 0.7009], ["Al", "2e", 0.5405, 0.25, 0.139]], "relaxed_in": "r²SCAN", "before_relaxation": {"source": "a calculated one from the Alexandria database", "space_group": "P2_1/m", "cell": {"a": 6.441, "b": 4.552, "c": 9.516, "beta": 103.92}, "sites": [["Ca", "2e", 0.1336, 0.25, 0.2761], ["Ag", "2e", 0.0824, 0.25, 0.5931], ["Ag", "2e", 0.6297, 0.25, 0.4541], ["Ag", "2e", 0.8052, 0.25, 0.9525], ["Al", "2e", 0.2002, 0.25, 0.8929], ["Al", "2e", 0.4959, 0.25, 0.7019], ["Al", "2e", 0.5475, 0.25, 0.139]]}}, "values": {"formation_energy_eV_per_atom": -0.182, "energy_above_hull_meV_per_atom": 85, "cohesive_energy_eV_per_atom": 3.25, "band_gap_eV": 0.0, "states_at_fermi_level_per_eV_per_atom": 0.31, "unenhanced_sommerfeld_coefficient_mJ_per_K2_per_mol_of_atoms": 0.74, "density_g_per_cm3": 5.59, "volume_Å3_per_atom": 18.87, "magnetic_order": "none", "dimensions_of_bonding": 3, "is_polar": false, "nearest_neighbours_Å": {"Ag–Al": 2.59, "Ca–Ag": 3.03}, "neighbours": {"Ca": "9 Ag at 3.03 to 3.52 Å and 7 Al (5 at 3.17 to 3.26 and 2 at 3.66 to 3.76 Å)", "Ag1": "2 Al at 2.59 and 2.83 Å, 5 Ag (2 at 2.87, 1 at 2.89 and 2 at 2.97 Å) and 3 Ca (2 at 3.03 and 1 at 3.08 Å)", "Ag2": "4 Al (1 at 2.68, 2 at 2.70 and 1 at 2.94 Å), 5 Ag (1 at 2.89, 2 at 2.97 and 2 at 3.01 Å) and 3 Ca (1 at 3.28 and 2 at 3.52 Å)", "Ag3": "7 Al at 2.66 to 3.06 Å and 3 Ca (2 at 3.21 and 1 at 3.36 Å)", "Al1": "4 Ag (2 at 2.68, 1 at 2.73 and 1 at 2.83 Å), 4 Al (1 at 2.84, 2 at 2.85 and 1 at 2.90 Å) and 2 Ca at 3.21 Å", "Al2": "5 Ag at 2.59 to 2.70 Å, 3 Al (2 at 2.74 and 1 at 2.90 Å) and 2 Ca at 3.26 Å", "Al3": "4 Ag (1 at 2.66, 1 at 2.94 and 2 at 3.06 Å), 5 Al (2 at 2.74, 1 at 2.84 and 2 at 2.85 Å) and 2 Ca at 3.17 and 3.66 Å [2 more Al at 3.42 Å]"}, "lowest_mixture_of_other_formulas": [{"formula": "CaAg2Al3", "space_group": "P6/mmm", "share_of_atoms": 0.612, "formation_energy_eV_per_atom": -0.302, "structure_is_from": "Alexandria"}, {"formula": "CaAg8Al4", "space_group": "I4/mmm", "share_of_atoms": 0.265, "formation_energy_eV_per_atom": -0.183, "structure_is_from": "OQMD"}, {"formula": "CaAg3Al2", "space_group": "Cmmm", "share_of_atoms": 0.122, "formation_energy_eV_per_atom": -0.275, "structure_is_by_analogy": true}], "energy_above_that_mixture_meV_per_atom": 85}, "notes_on_the_results": {"notes": ["No lower state came from starting with parallel spins."]}, "run_times": {"relaxation_and_ground_state": ["The learned potential PET-MAD, first guess at the structure, which DFT may not use (14 atoms): 12 s on 4 vCPUs (AMD EPYC).", "r²SCAN single point, 2 runs (14 atoms): 17 s (120 k-points, light settings) and 25 s (36 k-points, spin-polarised) on 4 vCPUs (Intel Xeon).", "r²SCAN single point, 3 runs (14 atoms): from 9 s (120 k-points, spin-polarised, light settings) to 14 s (336 k-points) on 16 vCPUs (Intel Xeon), summing to 35 s.", "r²SCAN relaxation, 2 runs (14 atoms): 23 s (144 k-points, 6 steps) and 42 s (336 k-points, 4 steps) on 16 vCPUs (Intel Xeon).", "r²SCAN single point with band energies (14 atoms, 168 k-points, bands at 261 k-points): 26 s on 16 vCPUs (Intel Xeon).", "Together these used 37 vCPU-minutes."]}}